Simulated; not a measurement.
{"formula": "NiSi", "space_group": "C2/m", "property": "orbital make-up of the electronic states", "method": {"name": "r²SCAN, with Löwdin's projections of the states", "program": "our DFT code", "known_error": "In our tests on 61 crystals, our DFT code and VASP agreed within 0.05 eV on a centre and 1 point on a share nine times in ten, but another choice of orbitals often changes a share by 10 to 60% of itself, and typically moves a centre by 0.1 eV, or by 0.3 for an early metal's d and 0.7 for a metal's p."}, "notes": ["Our DFT code projects the states on free atoms' orbitals, made orthogonal by Löwdin's method, and our own script averages over energy, so counts and shares are approximate.", "A shell's centre is the mean energy of the middle 80% of its filled states, over all its element's atoms, and its marks are the means around their 10% and 90% points. Its count includes its share of the bonds, so a formally empty shell has one too.", "Energies are from the Fermi level, and states are counted down to −12 eV, or −17 for Si 3p. A shell may have gaps between its marks, so its centre is a mean and needn't be a level. Weight in a distant band can pull a mark far out, and the centre too.", "Densities of states are of both spins, and are converged to about 5%, except beside narrow peaks and in dips. Those at the Fermi level are averaged over about 0.1 eV, so beside a steep edge they take in its tail.", "The rest of the states lies in shells that aren't named, such as most elements' outer s, or in no orbital, as between the atoms. Most metals' empty p shells aren't projected on, so their neighbours' counts and shares take in part of that weight."], "structure": {"cell": {"a": 7.859, "b": 2.98, "c": 5.646, "beta": 133.56}, "sites": [["Ni", "4i", 0.0646, 0, 0.3453], ["Si", "4i", 0.2806, 0, 0.213]], "relaxed_in": "r²SCAN", "starting_structure": "a calculated one from the Alexandria database"}, "values": {"filled_shells": {"Ni 3d": {"electrons_per_atom": 8.9, "centre_eV": -2.86, "lower_mark_eV": -4.7, "upper_mark_eV": -1.4}, "Si 3p": {"electrons_per_atom": 2.9, "centre_eV": -5.1, "lower_mark_eV": -9.8, "upper_mark_eV": -1.6}}, "states_at_the_fermi_level_per_eV_per_atom": 0.29, "mean_states_per_eV_per_atom_in_ranges_from_the_fermi_level": {"−1.5 to 0 eV": 0.47, "−0.3 to 0 eV": 0.31, "0 to 0.3 eV": 0.29, "0 to 1.5 eV": 0.29}, "shares_at_the_fermi_level_percent": {"Ni 3d": 51, "Si 3p": 33, "the rest": 16}, "states_at_the_fermi_level_per_eV_per_atom_of_its_element": {"Ni 3d": 0.29, "Si 3p": 0.19}}, "ground_state": {"method": "r²SCAN", "program": "our DFT code", "energy_above_hull_meV_per_atom": 80, "magnetic_order": "none"}, "notes_on_the_results": {"notes": ["Within 1.5 eV of the Fermi level the density of states, per eV and atom and averaged over about 0.1 eV, is highest (0.96) at −1.35 eV. Within 1.5 eV of the Fermi level it is lowest (0.25) at +0.75 eV.", "The remaining notes are on the crystal's structure and ground state.", "The crystal lies 80 meV per atom above another structure of this formula, a measured one (COD 2300558) in space group Pnma."]}, "run_times": {"this_property": ["Our DFT code, r²SCAN single point with density of states (4 atoms, 13×13×13 k-mesh, 25×25×25 k-mesh for the density of states): 42 s on 16 vCPUs (Intel Xeon)."]}}